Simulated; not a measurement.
{"what": "The passage of one Sb atom through graphene with a six-atom hole (one ring).", "series": ["Metals through graphene with a six-atom hole (one ring) (the metal changes)", "Sb through openings in graphene (the opening changes)", "Sb through sheets with a six-atom hole (one ring) (the sheet changes)"], "method": "Plane-wave PAW DFT in our DFT code, with a smooth cutoff about 390 eV, Gaussian smearing of 0.05 eV, a dipole correction and a search for lower electronic states at each minimum and top. Structures, and every value that names no other method, are from r²SCAN+rVV10 on a shifted 2×2 k-mesh, at its own lattice constant. The values of HSE06+rVV10, rev-vdW-DF2, RPBE are single points at those structures, and not their own minima or saddles. HSE06's rVV10 has our DFT code's own fitted damping. RPBE has no dispersion. Each value under energies includes the change that r²SCAN+rVV10 gave on a shifted 4×4 k-mesh. The periodic cell is neutral, with one guest, and the sheet free-standing, with no substrate, metal film or field. Energies are static, with no zero-point or thermal terms, and with collinear spin and no spin–orbit coupling.", "search": "The learned potential PET-MAD-S 1.6 proposed the structures: it dropped the atom on up to ten spots of each face (or of one, where they're alike) and put it at 16 random places in the sheet, all within 3.4 Å of the defect's middle. The minima and tops given here were then relaxed in r²SCAN+rVV10, with every atom free and the cell fixed, the tops by a climbing elastic band. The atom was also dropped into the widest channel in r²SCAN+rVV10 itself. The path is the lowest over all those hops, which may be joined through copies by symmetry. Hops that looked far lower than the highest weren't climbed. No path was tried on which the atom stays behind in place of one of the sheet's, so a lower route may exist. The landings and the path were chosen on the coarser k-mesh. In choosing the deepest minimum, one more within 0.15 eV of the lowest was also compared on the finer one.", "lab_check": "The barriers are unchecked, as we found no measured one for a metal's passage through a known opening. Against related measurements, mostly on supported sheets or bulk crystals, r²SCAN+rVV10 missed two of our marks. Taking a top under the free atom's energy plus 0.3 eV as passable, it gave 4 of 5 reported outcomes (3 of them inferred with DFT's help), but not the only one that was blocked, Au at bilayer silica. For K on graphene it gave a binding 46% (0.46 eV) stronger, and a height just over 7% lower, than those on graphite, against marks of 25% and 7%. It met our marks on 6 bond lengths in graphene's holes (1.2% off on average; 4 are EXAFS fits of N-doped carbon powders) and on adatoms' sites and magnetism (5 of 6 right, but not Co's site).", "known_errors": "The search can miss a lower path or minimum. A second one, with other random starts and twice the effort, moved 5 of 58 random cases' barriers by over 0.1 eV: one down by 0.4 eV (53%), and four up by 8 to 14%. Another learned potential led DFT to a barrier over 0.1 eV lower in 2 of 27 (by 4 to 5%), and to such a deeper minimum in 1 of 28 (by 7% of its binding). Cells about twice as large moved 10 barriers by 0.05 eV on average (1.5% of their mean, but 45% of the smallest), and their binding energies by up to 7%, though the cases that depend most on the k-mesh weren't among them. In 4 cases VASP, on the same structures, differed by up to 0.02 eV in the barrier (at most 8%) and up to 0.13 eV in the binding energy (29% of that one).", "definitions": "A minimum counts if the guest has pulled none of the sheet's atoms from its place and lies within 4.2 Å of the defect's axis, or else only where no other was found. A landing is the lowest such one that an atom dropped from that side relaxed into, which can lie within the sheet, or at which the proposed paths stopped at over 0.5 Å from the middle on that side, if the way from there has the same top. A barrier is the path's top over that landing, so it leaves out the energy to get away again afterwards. The binding energy is the free atom's and the empty sheet's, less that of the deepest minimum that counts, which needn't lie on the path. A height is over the sheet's middle plane, as that lies about the atom. The solid metal is rhombohedral Sb.", "doubts": ["Some of these results are doubtful; see the notes after them."], "empty_sheet": {"cell": "C66", "unstrained_lattice_constant_A": 2.455, "faces_are_alike": true, "widest_straight_channel_radius_to_the_nuclei_A": 2.92, "buckling_A": 0.0, "cell_moment_muB": {"r²SCAN+rVV10": 0.0, "HSE06+rVV10": 0.0, "rev-vdW-DF2": 0.0, "RPBE": 0.0}, "work_function_of_the_upper_face_eV": 4.36, "about": "This is the lowest form that was found from starts near the plain cut. One whose atoms have hopped to other sites could be lower.", "largest_move_as_the_opening_relaxed_A": 0.09}, "free_atom_moment_muB": {"r²SCAN+rVV10": 3.0, "HSE06+rVV10": 3.0, "rev-vdW-DF2": 3.0, "RPBE": 3.0}, "outcome": "A negative barrier means that those single points put the top's structure under the landing's, so that they show no barrier at that structure. In r²SCAN+rVV10 the opening holds the atom 5.5 eV more tightly than the perfect sheet does, so getting away costs more than passing.", "energies": {"barrier_from_above_eV": {"r²SCAN+rVV10": 0.01, "HSE06+rVV10": -0.01, "rev-vdW-DF2": 0.16, "RPBE": 0.14}, "binding_energy_eV": {"r²SCAN+rVV10": 5.67, "HSE06+rVV10": 5.96, "rev-vdW-DF2": 6.22, "RPBE": 5.34}, "top_over_the_free_atom_eV": {"r²SCAN+rVV10": -5.67, "HSE06+rVV10": -5.97, "rev-vdW-DF2": -6.07, "RPBE": -5.2}, "deepest_minimum_over_the_solid_metal_eV": {"r²SCAN+rVV10": -2.88}, "top_over_the_solid_metal_eV": {"r²SCAN+rVV10": -2.88}, "deepest_minimum_over_an_adatom_on_the_perfect_sheet_eV": {"r²SCAN+rVV10": -5.51, "HSE06+rVV10": -5.77, "rev-vdW-DF2": -6.04, "RPBE": -5.43}, "top_over_an_adatom_on_the_perfect_sheet_eV": {"r²SCAN+rVV10": -5.5, "HSE06+rVV10": -5.78, "rev-vdW-DF2": -5.89, "RPBE": -5.29}}, "agreement": {"barrier_from_above": "The 4 functionals span 0.17 eV, and differ in sign.", "binding_energy": "The 4 functionals span 0.88 eV (16% of r²SCAN+rVV10's value), and agree on the sign.", "top_over_the_free_atom": "The 4 functionals span 0.87 eV (15% of r²SCAN+rVV10's value), and agree on the sign."}, "landing_from_above": {"height_A": 0.52, "nearest_neighbours_A": {"C": [2.13, 2.2]}, "guest_hirshfeld_moment_muB": 0.51, "guest_bader_charge_e": 0.89, "largest_move_of_a_sheet_atom_A": 0.21, "cell_moment_muB": {"r²SCAN+rVV10": 1.0, "HSE06+rVV10": 1.0, "rev-vdW-DF2": 1.0, "RPBE": 1.0}, "work_function_of_the_upper_face_eV": 4.48}, "top_of_the_path": {"height_A": -0.0, "nearest_neighbours_A": {"C": [2.14, 2.17]}, "guest_hirshfeld_moment_muB": 0.71, "guest_bader_charge_e": 0.89, "largest_move_of_a_sheet_atom_A": 0.09, "cell_moment_muB": {"r²SCAN+rVV10": 1.0, "HSE06+rVV10": 1.0, "rev-vdW-DF2": 1.0, "RPBE": 1.0}, "work_function_of_the_upper_face_eV": 4.52, "energy_of_bending_the_sheet_alone_eV": 0.22}, "path": {"about": "From above to below, in r²SCAN+rVV10, without the finer mesh. Energies count from the landing from above, and the images' include the smearing's entropy.", "steps": [{"minimum_eV": 0.0, "height_A": 0.52, "nearest_neighbours_A": {"C": [2.13, 2.2]}}, {"hop": "climbed", "top_eV": 0.01, "images_height_A": [0.52, 0.4, -0.0, -0.4, -0.52], "images_eV": [0.0, 0.01, 0.06, 0.01, 0.0], "images_cell_moment_muB": [1.0, 1.0, 1.0, 1.0, 1.0]}, {"minimum_eV": 0.0, "height_A": -0.52, "nearest_neighbours_A": {"C": [2.13, 2.2]}}], "crosses_this_far_from_the_axis_A": 0.8}, "structures": {"about": "Cartesian positions in Å, from r²SCAN+rVV10, of the guest and of 24 of the sheet's atoms about its way.", "cell": [[14.728, 0.0, 0.0], [-7.364, 12.755, 0.0], [0.0, 0.0, 14.0]], "empty": ["C -1.22 3.55 0.00", "C 0.00 2.92 0.00", "C 2.46 -2.83 0.00", "C 3.69 -3.55 0.00", "C 2.53 -1.46 0.00", "C 2.53 1.46 0.00", "C 3.68 0.71 0.00", "C 1.22 3.55 0.00", "C 2.46 2.83 0.00", "C 3.68 -0.71 0.00", "C -3.69 -3.55 0.00", "C -4.92 -1.42 0.00", "C -4.92 1.42 0.00", "C -3.68 0.71 0.00", "C -1.23 -4.97 0.00", "C -2.46 -2.83 0.00", "C -1.22 -3.55 0.00", "C -3.68 -0.71 0.00", "C -2.53 -1.46 0.00", "C -2.53 1.46 0.00", "C -2.46 2.83 0.00", "C 1.23 -4.97 0.00", "C 0.00 -2.92 0.00", "C 1.22 -3.55 0.00"], "landing_from_above": ["Sb -0.51 -0.72 0.57", "C -1.22 3.54 -0.07", "C 0.01 2.92 -0.10", "C 2.44 -2.82 0.01", "C 3.68 -3.54 0.00", "C 2.54 -1.45 -0.04", "C 2.54 1.46 -0.08", "C 3.69 0.72 -0.06", "C 1.23 3.55 -0.08", "C 2.47 2.83 -0.07", "C 3.69 -0.71 -0.04", "C -3.70 -3.56 0.06", "C -4.90 -1.43 0.07", "C -4.90 1.41 0.03", "C -3.67 0.70 0.05", "C -1.23 -4.97 0.04", "C -2.48 -2.85 0.12", "C -1.24 -3.56 0.09", "C -3.66 -0.74 0.12", "C -2.47 -1.46 0.20", "C -2.52 1.44 -0.03", "C -2.45 2.81 -0.04", "C 1.21 -4.94 0.03", "C -0.04 -2.82 0.12", "C 1.18 -3.51 0.05"], "top_of_the_path": ["Sb -0.45 -0.70 0.00", "C -1.22 3.55 0.00", "C 0.00 2.93 0.00", "C 2.44 -2.83 0.00", "C 3.68 -3.54 0.00", "C 2.54 -1.46 0.00", "C 2.54 1.46 0.00", "C 3.69 0.72 0.00", "C 1.23 3.55 0.00", "C 2.46 2.83 0.00", "C 3.69 -0.71 0.00", "C -3.69 -3.56 0.00", "C -4.90 -1.43 0.00", "C -4.91 1.42 0.00", "C -3.68 0.70 0.00", "C -1.23 -4.97 0.00", "C -2.48 -2.85 0.00", "C -1.23 -3.56 0.00", "C -3.66 -0.74 0.00", "C -2.45 -1.45 0.00", "C -2.54 1.46 0.00", "C -2.46 2.83 0.00", "C 1.21 -4.95 0.00", "C -0.04 -2.84 0.00", "C 1.19 -3.52 0.00"]}, "notes_on_the_results": {"doubts": ["At the top an electronic state lies 0.06 eV under the one that the band followed. Its energy is given, though the structure isn't that state's own saddle."]}, "run_times": ["relaxation with r²SCAN+rVV10 in our DFT code (2 atoms): 4 s on 8 vCPUs (AMD EPYC).", "starting structures, relaxed by the learned potential PET-MAD-S 1.6 (66 atoms): 50 s on 4 vCPUs (AMD EPYC).", "r²SCAN+rVV10 relaxations in our DFT code, with searches for lower electronic states, 22 runs (66 to 67 atoms): 103 to 322 s each on 16 vCPUs (AMD EPYC, Intel Xeon).", "a search for resting places and paths, by the learned potential PET-MAD-S 1.6 (67 atoms): 95 s on 8 vCPUs (Intel Xeon).", "r²SCAN+rVV10 climbing elastic band in our DFT code, with a search for lower electronic states at its top, 2 runs (67 atoms): 378 to 607 s each on 16 vCPUs (AMD EPYC).", "single points in our DFT code, with searches for lower electronic states, by r²SCAN+rVV10, rev-vdW-DF2, RPBE, 5 runs (1 to 67 atoms): 74 to 798 s each on 16 vCPUs (AMD EPYC, AMD EPYC 9755).", "HSE06+rVV10 single point in our DFT code, started from r²SCAN+rVV10's, with searches for lower electronic states, 4 runs (1 to 67 atoms): 20 to 33 s each on one H200.", "single points in our DFT code, with searches for lower electronic states, by r²SCAN+rVV10 (66 atoms): 77 s on 16 vCPUs (AMD EPYC).", "r²SCAN+rVV10 relaxation of the solid metal in our DFT code (2 atoms): 18 s on 8 vCPUs (Intel Xeon)."]}